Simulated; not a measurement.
{"material": "amorphous SiO₂/largely crystalline HfO₂ with an oxide layer of Pm, at 10.9×10¹⁴ cations/cm²", "family": "thinner and thicker dipole layers between amorphous silica and largely crystalline hafnia", "design": {"dopant": "Pm", "codopant": null, "share": 50, "cations": 12}, "added_cations_1e14_per_cm2": {"Pm": 10.88}, "method": "Learned potentials made this structure. NEP89 quenched the two films, and PET-MAD relaxed them, and then, with every mass set to 25 u, melted the middle of the stack at 5000 K, held it at 3200 K for 4.5 ps, cooled it to 1400 K in 9 ps and then to 100 K, and relaxed it. r²SCAN in our DFT code at 500 eV (PAW, Γ point, dipole correction) then relaxed it for up to 12 steps, towards 0.12 eV/Å. Atoms tagged 0 stayed where the potentials put them, and those tagged 2 moved as one body. The undoped stacks' and crystalline oxides' values were calculated beforehand in our DFT code, with the same PAW files. A threshold shift is the vacuum step of a blank, which is the same stack with a layer of HfO₂, less this stack's. The learned potential is poor for open 4f shells, so it melted La in place of Pm, and only the DFT relaxation tells the two apart. There Pm is trivalent, with its 4f electrons held in the core, so their levels are left out of the gap. The blank's layer has as many cations as this one. What HSE06 adds to the blank is taken from a blank with eight. No cell was tested for whether bonds still join the silica to the hafnia.", "check_against_measurements": "At this dose the method failed its check. With La, Al and Y, mean shifts from the blank were 0.37 V off, where predicting no shift gives 0.29, though the three came out in the measured order. From the stack with no layer, which wasn't the check's zero, they were 0.20 V off. The measured values were interpolated or scaled from other doses, and the other elements and quantities are unchecked at this one. No measured shift was compared for Pm.", "limits": "There is no silicon channel, gate metal or fixed charge, and the layer was put at the interface by hand. The potentials have no explicit long-range electrostatics. PET-MAD's energies favour large dipoles more than r²SCAN's do, so it probably exaggerates differences between layers. The slab's free faces can set its gap. The melt's height is fixed by an assumed volume for each oxide, which the added thickness mostly repeats.", "note": "This is one small glass. Its step scatters from glass to glass by 0.6 to 1.2 V, depending on the layer, so only the mean of many is a prediction. A state's shares are as our DFT code divides it among the atoms, and another division would give other shares.", "caution": "Some of these results are doubtful; see the notes after them.", "zero_of_the_shifts": "The blank only adds HfO₂ to HfO₂, which should shift nothing, yet its vacuum step lies 0.41 ± 0.05 V from that of the stack with no layer, for an unknown cause. So the zero of these shifts is unsure by about that much, and those from the blank were mostly more negative than the measured ones.", "threshold_shift_of_all_cells_V": {"mean": -0.833, "standard_error": 0.078, "cells": 128, "mean_from_the_stack_with_no_layer": -0.423}, "r2SCAN": {"vacuum_step_hafnia_less_silica_eV": -1.528, "slab_gap_eV": 4.196, "highest_filled_state_shares": {"Si": 0.0, "O": 0.96, "Hf": 0.02, "Pm": 0.02}, "lowest_empty_state_shares": {"Si": 0.0, "O": 0.4, "Hf": 0.6, "Pm": 0.0}, "threshold_shift_V": -0.587, "largest_force_left_eV_per_angstrom": 0.299, "dopants": {"Pm": {"effective_coordination_number": 5.84, "oxygen_bond_angstrom": 2.392, "share_of_its_oxygens_on_Si": 0.55, "share_of_its_oxygens_on_Hf": 0.49}}, "Si_O_Si_bridges": 37, "oxygens_on_one_Si": 22, "O_O_bonds": 0}, "structure_from_the_learned_potentials": {"cell_angstrom": [10.5, 10.5, 31.0], "elements": "Si O Si O Si O Si Si O O O Si O Si O O O Si O O O O Si O Si O O O O Si O O O O O O Si Si Si Si Si O O O O O Si O O O O O O O O O Si O O O Si Si O O O Si O Si O O Si Si O O Hf Hf O O Hf O Hf O O O O Hf Hf O Hf O Hf O O Hf O O O O O Hf O Hf O O O O Hf O O O O Hf O O Hf O O Hf Hf O O Hf O Hf Hf O Hf O O O Hf O O O Hf O O O O O O Hf Hf O O O O O O O Pm Pm O O O O O Pm O O Pm Pm Pm Pm O O O Pm Pm O Pm Pm O Pm", "tags": "010100001111110111111101100110010010111010000111100000100001010011010010121221122121122112221112211121211111221211112211122212121221221222121222111111111111111111111111111111", "positions_angstrom": [[3.743, 9.258, 7.378], [4.979, 3.944, 10.936], [0.996, 9.025, 6.536], [4.036, 1.497, 11.011], [5.669, 6.847, 7.544], [3.729, 0.395, 7.592], [1.188, 6.043, 6.217], [9.689, 3.949, 5.986], [9.684, 1.288, 12.705], [4.023, 7.189, 12.055], [7.155, 5.632, 13.488], [8.738, 1.196, 9.455], [1.698, 7.368, 10.341], [1.538, 4.154, 10.882], [6.398, 7.084, 8.969], [7.77, 9.648, 13.687], [0.169, 9.212, 14.413], [8.385, 5.397, 12.438], [0.288, 4.734, 10.054], [8.842, 3.782, 12.603], [7.113, 5.994, 17.552], [0.84, 3.111, 11.897], [3.985, 4.706, 6.338], [6.28, 3.686, 15.037], [3.487, 5.69, 15.868], [5.349, 4.508, 5.413], [6.988, 3.467, 7.246], [9.151, 2.493, 10.358], [2.336, 6.845, 15.951], [10.188, 5.199, 8.651], [9.614, 4.097, 7.613], [6.155, 1.345, 12.517], [8.946, 6.193, 8.936], [3.477, 3.138, 6.577], [3.873, 2.421, 13.537], [4.702, 2.614, 8.659], [3.086, 2.799, 14.917], [7.428, 8.949, 15.129], [4.117, 2.884, 10.13], [4.295, 1.884, 7.274], [5.717, 2.718, 16.232], [2.595, 9.152, 6.229], [4.532, 5.652, 7.589], [8.241, 4.316, 5.28], [0.747, 9.041, 8.147], [2.583, 3.412, 9.922], [2.43, 6.941, 11.74], [7.971, 8.008, 10.818], [1.296, 9.853, 10.574], [8.18, 1.117, 6.242], [0.695, 7.567, 5.87], [9.844, 1.242, 8.252], [0.072, 10.287, 6.048], [0.232, 5.026, 5.4], [8.529, 10.498, 10.513], [2.716, 5.594, 5.813], [6.854, 4.629, 6.095], [5.634, 1.477, 6.462], [7.288, 1.22, 8.653], [4.083, 2.63, 16.235], [9.772, 1.103, 6.6], [9.79, 2.64, 11.842], [5.046, 8.304, 7.041], [3.22, 8.6, 8.771], [7.57, 5.492, 10.996], [7.737, 6.706, 9.896], [6.85, 6.189, 6.605], [1.726, 8.786, 9.465], [0.929, 5.877, 7.828], [10.278, 2.436, 5.802], [4.53, 1.247, 12.547], [7.044, 1.832, 7.157], [1.082, 5.344, 18.624], [3.04, 3.064, 23.707], [7.35, 5.502, 15.63], [1.792, 6.556, 25.293], [5.895, 4.81, 25.717], [0.078, 8.324, 17.293], [2.772, 9.888, 21.453], [0.645, 4.806, 25.72], [1.792, 3.058, 25.293], [6.471, 6.35, 20.765], [8.29, 3.057, 23.708], [5.84, 8.403, 18.336], [6.165, 1.197, 15.915], [9.704, 8.306, 24.189], [7.042, 3.058, 25.294], [4.302, 8.211, 22.091], [2.864, 3.056, 21.57], [0.647, 8.306, 25.714], [4.454, 8.31, 24.189], [5.569, 10.06, 23.904], [4.104, 4.725, 22.021], [5.473, 9.934, 17.093], [4.274, 1.517, 22.049], [0.647, 1.308, 25.716], [8.289, 6.561, 23.707], [9.58, 1.346, 21.999], [9.373, 6.453, 19.928], [5.412, 8.175, 20.299], [3.088, 4.812, 25.665], [8.262, 6.738, 21.551], [0.318, 6.554, 23.904], [9.163, 5.009, 15.609], [1.85, 8.087, 21.18], [9.432, 8.339, 22.118], [8.477, 10.082, 21.536], [7.359, 8.639, 20.679], [0.32, 3.058, 23.903], [3.038, 10.057, 23.706], [1.787, 1.17, 21.702], [9.704, 4.806, 24.19], [1.704, 10.128, 19.65], [6.565, 3.23, 20.446], [5.394, 1.472, 20.328], [4.427, 10.021, 20.268], [8.339, 1.312, 25.665], [1.791, 10.056, 25.29], [0.464, 1.138, 20.076], [9.236, 0.031, 19.71], [3.936, 2.866, 19.748], [9.705, 1.309, 24.19], [5.896, 1.308, 25.719], [7.04, 6.559, 25.292], [8.159, 2.875, 21.574], [3.089, 8.308, 25.664], [2.97, 6.487, 21.64], [3.088, 1.31, 25.658], [6.115, 0.713, 18.594], [8.336, 4.809, 25.662], [4.454, 4.81, 24.19], [9.108, 4.794, 21.967], [8.34, 8.309, 25.665], [8.288, 10.06, 23.708], [0.067, 4.769, 20.233], [5.568, 3.059, 23.905], [3.039, 6.559, 23.707], [5.897, 8.311, 25.716], [7.038, 1.019, 21.508], [0.316, 10.057, 23.904], [6.413, 3.274, 17.56], [4.456, 1.308, 24.188], [7.042, 10.059, 25.294], [5.568, 6.56, 23.902], [1.533, 5.049, 21.584], [3.546, 9.577, 16.704], [0.447, 1.63, 18.102], [1.675, 7.609, 13.003], [3.92, 6.791, 19.829], [9.168, 1.524, 15.955], [0.05, 6.864, 14.881], [8.279, 1.707, 17.993], [3.797, 5.119, 17.335], [4.724, 6.281, 15.007], [2.877, 4.442, 14.894], [5.798, 8.908, 15.261], [9.594, 6.401, 12.72], [0.495, 0.163, 16.126], [1.797, 2.026, 15.385], [8.102, 7.48, 15.364], [3.586, 8.536, 14.426], [7.88, 1.786, 14.133], [10.212, 9.308, 12.129], [8.377, 7.869, 18.132], [9.297, 3.092, 19.912], [4.204, 10.229, 12.947], [2.315, 5.283, 11.764], [4.968, 5.095, 12.78], [1.95, 7.853, 18.414], [7.76, 9.683, 16.583], [2.114, 3.351, 17.908], [6.589, 9.664, 11.489], [1.36, 3.055, 20.106], [5.538, 4.93, 19.096]]}, "structure_after_r2SCAN": {"cell_angstrom": [10.5, 10.5, 31.0], "elements": "Si O Si O Si O Si Si O O O Si O Si O O O Si O O O O Si O Si O O O O Si O O O O O O Si Si Si Si Si O O O O O Si O O O O O O O O O Si O O O Si Si O O O Si O Si O O Si Si O O Hf Hf O O Hf O Hf O O O O Hf Hf O Hf O Hf O O Hf O O O O O Hf O Hf O O O O Hf O O O O Hf O O Hf O O Hf Hf O O Hf O Hf Hf O Hf O O O Hf O O O Hf O O O O O O Hf Hf O O O O O O O Pm Pm O O O O O Pm O O Pm Pm Pm Pm O O O Pm Pm O Pm Pm O Pm", "tags": "010100001111110111111101100110010010111010000111100000100001010011010010121221122121122112221112211121211111221211112211122212121221221222121222111111111111111111111111111111", "positions_angstrom": [[3.743, 9.258, 7.378], [4.793, 3.649, 11.05], [0.996, 9.025, 6.536], [3.677, 1.283, 10.712], [5.669, 6.847, 7.544], [3.729, 0.395, 7.592], [1.188, 6.043, 6.217], [9.689, 3.949, 5.986], [9.636, 1.264, 12.814], [3.929, 7.084, 11.952], [7.006, 5.587, 13.326], [8.725, 1.108, 9.458], [1.679, 7.237, 10.181], [1.477, 4.063, 10.81], [6.398, 7.084, 8.969], [7.612, 9.572, 13.376], [-0.107, 9.082, 14.145], [8.277, 5.324, 12.351], [0.204, 4.691, 10.065], [8.754, 3.719, 12.548], [6.73, 5.949, 17.318], [0.824, 3.041, 11.882], [3.985, 4.706, 6.338], [5.926, 3.558, 14.463], [3.32, 5.539, 15.498], [5.349, 4.508, 5.413], [6.988, 3.467, 7.246], [9.135, 2.363, 10.413], [2.14, 6.66, 15.563], [10.188, 5.199, 8.651], [9.614, 4.097, 7.613], [5.855, 1.082, 12.09], [8.946, 6.193, 8.936], [3.477, 3.138, 6.577], [3.51, 1.923, 13.262], [4.702, 2.614, 8.659], [2.888, 2.71, 14.503], [7.22, 8.898, 14.823], [3.953, 2.754, 10.067], [4.295, 1.884, 7.274], [5.458, 2.603, 15.716], [2.595, 9.152, 6.229], [4.532, 5.652, 7.589], [8.241, 4.316, 5.28], [0.747, 9.041, 8.147], [2.465, 3.366, 9.764], [2.347, 6.822, 11.605], [7.989, 7.886, 10.836], [1.182, 9.678, 10.625], [8.18, 1.117, 6.242], [0.695, 7.567, 5.87], [9.844, 1.242, 8.252], [0.072, 10.287, 6.048], [0.232, 5.026, 5.4], [8.474, 10.372, 10.464], [2.716, 5.594, 5.813], [6.854, 4.629, 6.095], [5.634, 1.477, 6.462], [7.288, 1.22, 8.653], [3.828, 2.421, 15.844], [9.772, 1.103, 6.6], [9.778, 2.572, 11.882], [5.046, 8.304, 7.041], [3.22, 8.6, 8.771], [7.496, 5.373, 10.884], [7.717, 6.635, 9.872], [6.85, 6.189, 6.605], [1.704, 8.734, 9.458], [0.929, 5.877, 7.828], [10.278, 2.436, 5.802], [4.231, 0.908, 12.186], [7.044, 1.832, 7.157], [0.684, 4.966, 17.891], [2.599, 2.849, 23.066], [7.088, 5.341, 15.464], [1.35, 6.341, 24.652], [5.454, 4.596, 25.076], [-0.245, 7.906, 16.904], [2.425, 9.734, 20.826], [0.204, 4.592, 25.079], [1.351, 2.843, 24.652], [6.037, 6.154, 20.243], [7.848, 2.843, 23.066], [5.53, 8.375, 17.778], [5.922, 1.102, 15.356], [9.262, 8.091, 23.548], [6.6, 2.844, 24.653], [3.896, 8.022, 21.455], [2.396, 2.864, 20.936], [0.206, 8.092, 25.072], [4.013, 8.095, 23.548], [5.128, 9.845, 23.263], [3.666, 4.524, 21.388], [5.102, 9.875, 16.592], [3.81, 1.275, 21.43], [0.206, 1.094, 25.075], [7.848, 6.347, 23.066], [9.171, 1.128, 21.355], [8.971, 6.246, 19.305], [5.046, 7.969, 19.673], [2.647, 4.597, 25.024], [7.867, 6.512, 20.92], [-0.124, 6.34, 23.263], [8.924, 5.03, 15.468], [1.507, 7.921, 20.44], [9.032, 8.131, 21.492], [8.077, 9.874, 20.908], [7.002, 8.405, 20.046], [-0.122, 2.844, 23.262], [2.597, 9.843, 23.064], [1.349, 0.945, 21.068], [9.263, 4.592, 23.549], [1.418, 9.989, 18.98], [6.117, 3.082, 19.928], [4.988, 1.327, 19.763], [4.082, 9.841, 19.644], [7.898, 1.097, 25.024], [1.349, 9.842, 24.649], [0.068, 0.895, 19.383], [8.836, -0.231, 19.066], [3.508, 2.703, 19.158], [9.263, 1.094, 23.548], [5.455, 1.094, 25.078], [6.599, 6.344, 24.651], [7.773, 2.678, 20.928], [2.648, 8.094, 25.023], [2.568, 6.293, 20.968], [2.647, 1.096, 25.017], [5.69, 0.752, 17.98], [7.894, 4.595, 25.021], [4.013, 4.595, 23.549], [8.716, 4.562, 21.334], [7.898, 8.094, 25.024], [7.847, 9.845, 23.067], [-0.356, 4.554, 19.472], [5.127, 2.844, 23.264], [2.598, 6.344, 23.066], [5.456, 8.097, 25.075], [6.64, 0.805, 20.859], [-0.126, 9.843, 23.262], [6.252, 3.297, 16.933], [4.015, 1.094, 23.547], [6.601, 9.844, 24.653], [5.127, 6.346, 23.261], [1.126, 4.88, 20.837], [3.197, 9.407, 16.241], [0.056, 1.357, 17.416], [1.529, 7.487, 12.822], [3.568, 6.597, 19.161], [8.646, 1.717, 15.402], [-0.186, 6.836, 14.828], [7.904, 1.469, 17.41], [3.517, 4.805, 16.896], [4.594, 6.254, 14.805], [3.005, 4.346, 14.315], [5.578, 8.874, 14.84], [9.468, 6.354, 12.619], [-0.008, 0.584, 15.165], [1.45, 2.334, 15.052], [7.809, 7.416, 15.181], [3.402, 8.316, 14.087], [7.444, 1.762, 13.576], [9.983, 8.912, 11.937], [8.088, 7.824, 17.679], [8.84, 2.852, 19.222], [4.07, 9.849, 12.504], [2.293, 5.177, 11.652], [4.861, 5.067, 12.65], [1.721, 7.978, 17.836], [7.56, 9.714, 16.224], [1.818, 3.094, 17.396], [6.447, 9.476, 11.331], [0.9, 2.801, 19.495], [5.183, 4.746, 18.599]]}, "notes_on_the_results": {"known_limit": "Where our DFT code holds a lanthanide's 4f shell in the core, it uses pslibrary's PAW files with an added f projector. That projector was set by agreement with VASP, so a repeat in VASP isn't wholly independent. "}, "run_times": ["melt and quench of 2 cells with the learned potential PET-MAD, 64 runs (174 atoms): 4,081 to 6,000 s each on 4 vCPUs (AMD EPYC).", "r²SCAN relaxation in our DFT code, 128 runs (174 atoms): 169 to 997 s each on 16 vCPUs (AMD EPYC, Intel Xeon).", "HSE06 single point in our DFT code, 4 runs (174 atoms): 548 to 1,548 s each on 16 vCPUs (AMD EPYC, Intel Xeon)."]}